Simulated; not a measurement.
{"material": "amorphous Ca₀.₆Y₀.₄O₁.₂ on GaN", "family": "amorphous insulators on GaN and silicon carbide", "design": {"channel": "GaN", "host": "Ca", "guest": "Y", "share": 0.4, "nitrogen": 0}, "what": "one periodic stack of amorphous Ca₀.₆Y₀.₄O₁.₂ and GaN(0001), with two interfaces", "formula": "Ca30Ga120Y20H18N120O69", "method": "Quenched from the melt with the learned potential PET-MAD, and partly relaxed in r²SCAN with the channel's inner planes held. The barriers use this stack's line-up, HSE06 edges for the channel, and dielectric-dependent PBE0 edges for the vibrating glass. The channel is two mirrored halves, whose backs are capped with hydrogen and face each other across a gap.", "check_against_measurements": {"summary": "Barriers for holes were compared with 18 photoemission values from three groups, mostly of simple oxides on GaN. A change of insulator within one group's values was 0.63 eV off, against 1.03 eV for predicting no change, but among the metal oxides alone it was hardly better than predicting no change. Barriers for electrons failed the same check (1.6 eV off, no better than no change), and oxynitrides, the interface's own dipole and the other properties are unchecked.", "properties": {"barrier for holes": {"bar": "missed, with an error in a change of 0.63 eV, where 0.5 was allowed and predicting no change gives 1.03", "least_change_taken_as_resolved": "0.65 eV"}}, "failed": {"barrier for electrons": "an error in a change of 1.63 eV, against a bar of 0.50 and 1.60 for predicting no change"}}, "known_limit": "Against 12 measured cases on GaN and SiC, ten of this method's conduction edges were within about 0.8 eV, as often high as low. MgO's was about 3 eV too low, and that of an oxide of Al and Ti 1.5 eV too high. So a change in the barrier for electrons between insulators was no better than predicting none.", "caveats": ["By our own rule, a cell is partly crystallised if its cations' strongest Bragg peak is over half a perfect crystal's. Glassy ones have 0.15 to 0.4 of it, and some lie between.", "The hybrid's gaps of these glasses can miss those of real films by about 2 eV either way. Silica's is 9.9 eV against a measured 8.9 (Afanas'ev and Stesmans, 2000), and MgO's barriers on GaN are 2.3 eV for holes and 0.1 for electrons, against a measured 1.2 and 2.8 (Supardan and colleagues, 2019)."], "caution": "Some of these results are doubtful; see the notes after them.", "quench_ps": 14.1, "partly_crystallised": false, "strongest_bragg_peak_of_the_cations": 0.332, "barriers_ev": {"electrons": 1.088, "holes": 0.947}, "r2scan_gap_at_one_k_point_ev": 2.244, "largest_force_left_ev_angstrom": 0.079, "structure_from_learned_potential": {"lattice_angstrom": [[9.567, 5.524, 0.0], [-9.567, 5.524, 0.0], [0.0, 0.0, 48.319]], "sites_fractional": [["Ga", 0.0004, 0.496, 0.582], ["Ga", 0.166, 0.833, 0.5809], ["Ga", 0.0036, 0.9982, 0.5686], ["Ga", 0.1601, 0.3257, 0.5817], ["Ga", 0.3302, 0.6591, 0.5807], ["Ga", 0.333, 0.1664, 0.5813], ["Ga", 0.5001, 0.4958, 0.5814], ["Ga", 0.6701, 0.831, 0.5814], ["Ga", 0.4975, 0.9956, 0.5807], ["Ga", 0.6601, 0.326, 0.5816], ["Ga", 0.832, 0.6648, 0.5833], ["Ga", 0.8314, 0.1714, 0.5806], ["N", 0.1648, 0.665, 0.568], ["N", 0.3312, 0.9973, 0.5674], ["N", 0.1687, 0.167, 0.5655], ["N", 0.3298, 0.4924, 0.5679], ["N", 0.5006, 0.8279, 0.5682], ["N", 0.4993, 0.3307, 0.567], ["N", 0.6682, 0.6647, 0.5678], ["N", 0.8355, 0.0022, 0.5674], ["N", 0.6633, 0.1624, 0.567], ["N", 0.832, 0.4971, 0.5693], ["N", 0.9977, 0.8272, 0.5667], ["N", 0.9985, 0.3327, 0.5669], ["Ga", 0.1664, 0.6658, 0.5274], ["Ga", 0.3334, 0.0, 0.5272], ["Ga", 0.1709, 0.1709, 0.5253], ["Ga", 0.3334, 0.4992, 0.5275], ["Ga", 0.4996, 0.8324, 0.5274], ["Ga", 0.5006, 0.3335, 0.5272], ["Ga", 0.6668, 0.6659, 0.5275], ["Ga", 0.83, 0.0004, 0.5259], ["Ga", 0.6658, 0.1666, 0.527], ["Ga", 0.833, 0.499, 0.5281], ["Ga", 0.9995, 0.8283, 0.5256], ["Ga", 0.0002, 0.3338, 0.527], ["N", 0.0, 0.5, 0.5137], ["N", 0.1667, 0.8333, 0.5137], ["N", 0.0, 0.0, 0.5137], ["N", 0.1667, 0.3333, 0.5137], ["N", 0.3333, 0.6667, 0.5137], ["N", 0.3333, 0.1667, 0.5137], ["N", 0.5, 0.5, 0.5137], ["N", 0.6667, 0.8333, 0.5137], ["N", 0.5, 0.0, 0.5137], ["N", 0.6667, 0.3333, 0.5137], ["N", 0.8333, 0.6667, 0.5137], ["N", 0.8333, 0.1667, 0.5137], ["Ga", 0.0, 0.5, 0.4732], ["Ga", 0.1667, 0.8333, 0.4732], ["Ga", 0.0, 0.0, 0.4732], ["Ga", 0.1667, 0.3333, 0.4732], ["Ga", 0.3333, 0.6667, 0.4732], ["Ga", 0.3333, 0.1667, 0.4732], ["Ga", 0.5, 0.5, 0.4732], ["Ga", 0.6667, 0.8333, 0.4732], ["Ga", 0.5, 0.0, 0.4732], ["Ga", 0.6667, 0.3333, 0.4732], ["Ga", 0.8333, 0.6667, 0.4732], ["Ga", 0.8333, 0.1667, 0.4732], ["N", 0.1667, 0.6667, 0.4599], ["N", 0.3333, 1.0, 0.4599], ["N", 0.1667, 0.1667, 0.4599], ["N", 0.3333, 0.5, 0.4599], ["N", 0.5, 0.8333, 0.4599], ["N", 0.5, 0.3333, 0.4599], ["N", 0.6667, 0.6667, 0.4599], ["N", 0.8333, 1.0, 0.4599], ["N", 0.6667, 0.1667, 0.4599], ["N", 0.8333, 0.5, 0.4599], ["N", 0.0, 0.8333, 0.4599], ["N", 1.0, 0.3333, 0.4599], ["Ga", 0.1667, 0.6667, 0.4194], ["Ga", 0.3333, 1.0, 0.4194], ["Ga", 0.1667, 0.1667, 0.4194], ["Ga", 0.3333, 0.5, 0.4194], ["Ga", 0.5, 0.8333, 0.4194], ["Ga", 0.5, 0.3333, 0.4194], ["Ga", 0.6667, 0.6667, 0.4194], ["Ga", 0.8333, 1.0, 0.4194], ["Ga", 0.6667, 0.1667, 0.4194], ["Ga", 0.8333, 0.5, 0.4194], ["Ga", 0.0, 0.8333, 0.4194], ["Ga", 1.0, 0.3333, 0.4194], ["N", 0.0, 0.5, 0.4062], ["N", 0.1667, 0.8333, 0.4062], ["N", 0.0, 0.0, 0.4062], ["N", 0.1667, 0.3333, 0.4062], ["N", 0.3333, 0.6667, 0.4062], ["N", 0.3333, 0.1667, 0.4062], ["N", 0.5, 0.5, 0.4062], ["N", 0.6667, 0.8333, 0.4062], ["N", 0.5, 0.0, 0.4062], ["N", 0.6667, 0.3333, 0.4062], ["N", 0.8333, 0.6667, 0.4062], ["N", 0.8333, 0.1667, 0.4062], ["Ga", 0.0, 0.5, 0.3657], ["Ga", 0.1667, 0.8333, 0.3657], ["Ga", 0.0, 0.0, 0.3657], ["Ga", 0.1667, 0.3333, 0.3657], ["Ga", 0.3333, 0.6667, 0.3657], ["Ga", 0.3333, 0.1667, 0.3657], ["Ga", 0.5, 0.5, 0.3657], ["Ga", 0.6667, 0.8333, 0.3657], ["Ga", 0.5, 0.0, 0.3657], ["Ga", 0.6667, 0.3333, 0.3657], ["Ga", 0.8333, 0.6667, 0.3657], ["Ga", 0.8333, 0.1667, 0.3657], ["N", 0.1667, 0.6667, 0.3524], ["N", 0.3333, 1.0, 0.3524], ["N", 0.1667, 0.1667, 0.3524], ["N", 0.3333, 0.5, 0.3524], ["N", 0.5, 0.8333, 0.3524], ["N", 0.5, 0.3333, 0.3524], ["N", 0.6667, 0.6667, 0.3524], ["N", 0.8333, 1.0, 0.3524], ["N", 0.6667, 0.1667, 0.3524], ["N", 0.8333, 0.5, 0.3524], ["N", 0.0, 0.8333, 0.3524], ["N", 1.0, 0.3333, 0.3524], ["H", 0.3333, 1.0, 0.3313], ["H", 0.1667, 0.1667, 0.3313], ["H", 0.3333, 0.5, 0.3313], ["H", 0.5, 0.8333, 0.3313], ["H", 0.6667, 0.6667, 0.3313], ["H", 0.6667, 0.1667, 0.3313], ["H", 0.8333, 0.5, 0.3313], ["H", 0.0, 0.8333, 0.3313], ["H", 1.0, 0.3333, 0.3313], ["Ga", 0.9977, 0.5012, 0.0093], ["Ga", 0.1596, 0.8274, 0.9981], ["Ga", 0.003, 0.0055, 0.9985], ["Ga", 0.172, 0.3443, 0.9965], ["Ga", 0.3343, 0.6724, 0.9996], ["Ga", 0.3329, 0.1669, 0.0066], ["Ga", 0.5065, 0.5009, 0.9983], ["Ga", 0.663, 0.8325, 0.9962], ["Ga", 0.4989, 0.0033, 0.9983], ["Ga", 0.6758, 0.3399, 0.001], ["Ga", 0.8357, 0.6766, 0.0002], ["Ga", 0.8313, 0.1606, 0.9996], ["N", 0.1665, 0.6674, 0.0147], ["N", 0.3283, 0.9964, 0.0128], ["N", 0.1698, 0.177, 0.0127], ["N", 0.3383, 0.5038, 0.0119], ["N", 0.5009, 0.839, 0.0126], ["N", 0.5038, 0.3331, 0.0131], ["N", 0.6651, 0.6692, 0.013], ["N", 0.8318, 0.996, 0.0126], ["N", 0.6685, 0.1686, 0.013], ["N", 0.8348, 0.5087, 0.0154], ["N", 0.0036, 0.8409, 0.0135], ["N", 0.9995, 0.3321, 0.0127], ["Ga", 0.1694, 0.6693, 0.0549], ["Ga", 0.3329, 0.9976, 0.0538], ["Ga", 0.165, 0.1676, 0.0538], ["Ga", 0.3342, 0.5004, 0.0526], ["Ga", 0.5015, 0.8344, 0.0528], ["Ga", 0.5017, 0.3353, 0.0542], ["Ga", 0.6662, 0.6679, 0.053], ["Ga", 0.8322, 0.9976, 0.0529], ["Ga", 0.6667, 0.1661, 0.0534], ["Ga", 0.8317, 0.5016, 0.0554], ["Ga", 0.0008, 0.8346, 0.0533], ["Ga", 0.0, 0.3304, 0.0542], ["N", 0.0, 0.5, 0.067], ["N", 0.1667, 0.8333, 0.067], ["N", 0.0, 0.0, 0.067], ["N", 0.1667, 0.3333, 0.067], ["N", 0.3333, 0.6667, 0.067], ["N", 0.3333, 0.1667, 0.067], ["N", 0.5, 0.5, 0.067], ["N", 0.6667, 0.8333, 0.067], ["N", 0.5, 0.0, 0.067], ["N", 0.6667, 0.3333, 0.067], ["N", 0.8333, 0.6667, 0.067], ["N", 0.8333, 0.1667, 0.067], ["Ga", 0.0, 0.5, 0.1075], ["Ga", 0.1667, 0.8333, 0.1075], ["Ga", 0.0, 0.0, 0.1075], ["Ga", 0.1667, 0.3333, 0.1075], ["Ga", 0.3333, 0.6667, 0.1075], ["Ga", 0.3333, 0.1667, 0.1075], ["Ga", 0.5, 0.5, 0.1075], ["Ga", 0.6667, 0.8333, 0.1075], ["Ga", 0.5, 0.0, 0.1075], ["Ga", 0.6667, 0.3333, 0.1075], ["Ga", 0.8333, 0.6667, 0.1075], ["Ga", 0.8333, 0.1667, 0.1075], ["N", 0.1667, 0.6667, 0.1207], ["N", 0.3333, 1.0, 0.1207], ["N", 0.1667, 0.1667, 0.1207], ["N", 0.3333, 0.5, 0.1207], ["N", 0.5, 0.8333, 0.1207], ["N", 0.5, 0.3333, 0.1207], ["N", 0.6667, 0.6667, 0.1207], ["N", 0.8333, 1.0, 0.1207], ["N", 0.6667, 0.1667, 0.1207], ["N", 0.8333, 0.5, 0.1207], ["N", 0.0, 0.8333, 0.1207], ["N", 1.0, 0.3333, 0.1207], ["Ga", 0.1667, 0.6667, 0.1613], ["Ga", 0.3333, 1.0, 0.1613], ["Ga", 0.1667, 0.1667, 0.1613], ["Ga", 0.3333, 0.5, 0.1613], ["Ga", 0.5, 0.8333, 0.1613], ["Ga", 0.5, 0.3333, 0.1613], ["Ga", 0.6667, 0.6667, 0.1613], ["Ga", 0.8333, 1.0, 0.1613], ["Ga", 0.6667, 0.1667, 0.1613], ["Ga", 0.8333, 0.5, 0.1613], ["Ga", 0.0, 0.8333, 0.1613], ["Ga", 1.0, 0.3333, 0.1613], ["N", 0.0, 0.5, 0.1745], ["N", 0.1667, 0.8333, 0.1745], ["N", 0.0, 0.0, 0.1745], ["N", 0.1667, 0.3333, 0.1745], ["N", 0.3333, 0.6667, 0.1745], ["N", 0.3333, 0.1667, 0.1745], ["N", 0.5, 0.5, 0.1745], ["N", 0.6667, 0.8333, 0.1745], ["N", 0.5, 0.0, 0.1745], ["N", 0.6667, 0.3333, 0.1745], ["N", 0.8333, 0.6667, 0.1745], ["N", 0.8333, 0.1667, 0.1745], ["Ga", 0.0, 0.5, 0.215], ["Ga", 0.1667, 0.8333, 0.215], ["Ga", 0.0, 0.0, 0.215], ["Ga", 0.1667, 0.3333, 0.215], ["Ga", 0.3333, 0.6667, 0.215], ["Ga", 0.3333, 0.1667, 0.215], ["Ga", 0.5, 0.5, 0.215], ["Ga", 0.6667, 0.8333, 0.215], ["Ga", 0.5, 0.0, 0.215], ["Ga", 0.6667, 0.3333, 0.215], ["Ga", 0.8333, 0.6667, 0.215], ["Ga", 0.8333, 0.1667, 0.215], ["N", 0.1667, 0.6667, 0.2283], ["N", 0.3333, 1.0, 0.2283], ["N", 0.1667, 0.1667, 0.2283], ["N", 0.3333, 0.5, 0.2283], ["N", 0.5, 0.8333, 0.2283], ["N", 0.5, 0.3333, 0.2283], ["N", 0.6667, 0.6667, 0.2283], ["N", 0.8333, 1.0, 0.2283], ["N", 0.6667, 0.1667, 0.2283], ["N", 0.8333, 0.5, 0.2283], ["N", 0.0, 0.8333, 0.2283], ["N", 1.0, 0.3333, 0.2283], ["H", 0.3333, 1.0, 0.2494], ["H", 0.1667, 0.1667, 0.2494], ["H", 0.3333, 0.5, 0.2494], ["H", 0.5, 0.8333, 0.2494], ["H", 0.6667, 0.6667, 0.2494], ["H", 0.6667, 0.1667, 0.2494], ["H", 0.8333, 0.5, 0.2494], ["H", 0.0, 0.8333, 0.2494], ["H", 1.0, 0.3333, 0.2494], ["O", 0.6425, 0.4616, 0.7331], ["Ca", 0.9966, 0.3053, 0.6512], ["Ca", 0.4258, 0.4649, 0.7092], ["O", 0.6516, 0.3078, 0.6197], ["O", 0.292, 0.8099, 0.733], ["O", 0.4765, 0.6377, 0.6711], ["O", 0.5014, 0.1522, 0.6741], ["O", 0.5469, 0.1751, 0.8524], ["O", 0.3421, 0.9282, 0.7942], ["O", 0.8838, 0.4115, 0.7332], ["O", 0.3231, 0.8158, 0.672], ["Ca", 0.2865, 0.3357, 0.8341], ["O", 0.6176, 0.3122, 0.9088], ["Y", 0.7911, 0.966, 0.6995], ["O", 0.9606, 0.7036, 0.7378], ["O", 0.5689, 0.6962, 0.9016], ["O", 0.5218, 0.4843, 0.9608], ["O", 0.9619, 0.0986, 0.6701], ["O", 0.9186, 0.0621, 0.7387], ["Y", 0.7094, 0.5174, 0.9371], ["Ca", 0.9238, 0.04, 0.6264], ["O", 0.8172, 0.7953, 0.6836], ["O", 0.4012, 0.2673, 0.8032], ["O", 0.126, 0.2883, 0.6182], ["Ca", 0.4377, 0.6049, 0.9415], ["Y", 0.5609, 0.6983, 0.8125], ["O", 0.6232, 0.9584, 0.6759], ["Y", 0.4168, 0.1456, 0.8891], ["O", 0.0282, 0.3133, 0.7842], ["Ca", 0.7984, 0.8492, 0.7619], ["O", 0.7345, 0.3771, 0.9649], ["O", 0.2313, 0.964, 0.9065], ["O", 0.5541, 0.1101, 0.7366], ["Ca", 0.4753, 0.3137, 0.6485], ["O", 0.8246, 0.1854, 0.8415], ["O", 0.1486, 0.8316, 0.6193], ["Ca", 0.8343, 0.2167, 0.7574], ["Y", 0.6813, 0.1918, 0.9404], ["O", 0.4944, 0.0342, 0.9614], ["O", 0.0055, 0.4893, 0.6209], ["O", 0.243, 0.0518, 0.7399], ["Y", 0.4323, 0.7499, 0.7021], ["O", 0.7021, 0.9334, 0.796], ["O", 0.1884, 0.9887, 0.6797], ["Ca", 0.3748, 0.6434, 0.8733], ["O", 0.2902, 0.3254, 0.7451], ["O", 0.1547, 0.5331, 0.8429], ["O", 0.0105, 0.903, 0.7867], ["O", 0.4635, 0.8015, 0.8388], ["Y", 0.8838, 0.0347, 0.8264], ["O", 0.1598, 0.3701, 0.9589], ["Ca", 0.5054, 0.8126, 0.6396], ["Y", 0.7623, 0.2714, 0.8778], ["Y", 0.6562, 0.1324, 0.6476], ["Y", 0.2563, 0.7238, 0.8169], ["O", 0.8482, 0.676, 0.6214], ["O", 0.8385, 0.474, 0.8501], ["Y", 0.9523, 0.4005, 0.8179], ["Ca", 0.6122, 0.3751, 0.8238], ["O", 0.0978, 0.1332, 0.8204], ["O", 0.6331, 0.816, 0.9587], ["Ca", 0.4904, 0.8976, 0.7615], ["Y", 0.9334, 0.739, 0.8182], ["Ca", 0.443, 0.25, 0.7585], ["Y", 0.1518, 0.854, 0.7613], ["Y", 0.817, 0.5134, 0.7647], ["O", 0.2759, 0.1757, 0.8649], ["O", 0.3151, 0.1672, 0.6178], ["O", 0.5062, 0.4966, 0.6189], ["O", 0.8282, 0.1641, 0.6187], ["O", 0.8388, 0.6875, 0.9632], ["O", 0.819, 0.3142, 0.6696], ["O", 0.3787, 0.6591, 0.7878], ["O", 0.4907, 0.9859, 0.6184], ["O", 0.9121, 0.3236, 0.9138], ["Ca", 0.2664, 0.0559, 0.8222], ["O", 0.8378, 0.8343, 0.8457], ["Ca", 0.1524, 0.149, 0.7014], ["Y", 0.8214, 0.4792, 0.6425], ["O", 0.8269, 0.1413, 0.9615], ["Ca", 0.0475, 0.6337, 0.8777], ["Ca", 0.1102, 0.1503, 0.7704], ["O", 0.753, 0.3329, 0.7921], ["Ca", 0.0739, 0.9695, 0.8764], ["O", 0.0315, 0.6278, 0.7936], ["Ca", 0.6641, 0.6634, 0.6465], ["Ca", 0.3238, 0.857, 0.9347], ["Ca", 0.0842, 0.5981, 0.7144], ["Ca", 0.1013, 0.5362, 0.9419], ["O", 0.9249, 0.0002, 0.9067], ["O", 0.7279, 0.632, 0.7941], ["O", 0.6358, 0.0529, 0.9036], ["Ca", 0.7051, 0.6465, 0.8738], ["O", 0.3138, 0.6431, 0.6189], ["Y", 0.1665, 0.6797, 0.6424], ["O", 0.8713, 0.6597, 0.9041], ["Y", 0.0033, 0.1871, 0.9354], ["Y", 0.7026, 0.9053, 0.918], ["Y", 0.8066, 0.6208, 0.7039], ["Ca", 0.3245, 0.0103, 0.6421], ["Ca", 0.5816, 0.031, 0.8262], ["O", 0.6712, 0.4837, 0.6719], ["O", 0.1245, 0.8208, 0.8444], ["Ca", 0.2289, 0.4775, 0.7597], ["O", 0.2295, 0.6509, 0.9057], ["O", 0.2592, 0.5478, 0.715], ["Ca", 0.6772, 0.2931, 0.7063], ["O", 0.3125, 0.6757, 0.9628], ["O", 0.7046, 0.8498, 0.6188], ["O", 0.0302, 0.039, 0.9618], ["O", 0.6143, 0.8205, 0.7317], ["O", 0.503, 0.5389, 0.8446], ["Ca", 0.0085, 0.8534, 0.9367], ["Y", 0.3557, 0.0006, 0.7063], ["Ca", 0.0047, 0.8423, 0.6573], ["O", 0.1383, 0.7889, 0.9615], ["O", 0.314, 0.3221, 0.6767], ["O", 0.9881, 0.6376, 0.674], ["Ca", 0.3184, 0.4564, 0.6413]]}, "structure_after_r2scan": {"lattice_angstrom": [[9.567, 5.524, 0.0], [-9.567, 5.524, 0.0], [0.0, 0.0, 48.319]], "sites_fractional": [["Ga", 0.0003, 0.4968, 0.5821], ["Ga", 0.1662, 0.8339, 0.5812], ["Ga", 0.0038, 0.9993, 0.5688], ["Ga", 0.1602, 0.3267, 0.5817], ["Ga", 0.3301, 0.6604, 0.5807], ["Ga", 0.3336, 0.1675, 0.5814], ["Ga", 0.5006, 0.4969, 0.5815], ["Ga", 0.6699, 0.8313, 0.5814], ["Ga", 0.4979, 0.9971, 0.5809], ["Ga", 0.6608, 0.3275, 0.5819], ["Ga", 0.8321, 0.6656, 0.5834], ["Ga", 0.8311, 0.172, 0.5807], ["N", 0.1649, 0.666, 0.568], ["N", 0.3315, 0.9982, 0.5675], ["N", 0.1691, 0.1678, 0.5656], ["N", 0.3302, 0.4939, 0.568], ["N", 0.5005, 0.8292, 0.5682], ["N", 0.5001, 0.332, 0.5671], ["N", 0.6685, 0.6655, 0.5678], ["N", 0.8353, 0.0029, 0.5673], ["N", 0.6636, 0.1638, 0.5671], ["N", 0.8323, 0.4982, 0.5693], ["N", 0.998, 0.8284, 0.5669], ["N", 0.9983, 0.3333, 0.567], ["Ga", 0.1663, 0.6659, 0.5275], ["Ga", 0.3334, 0.0001, 0.5274], ["Ga", 0.1711, 0.1711, 0.5256], ["Ga", 0.3334, 0.4993, 0.5277], ["Ga", 0.4996, 0.8326, 0.5276], ["Ga", 0.5007, 0.3337, 0.5273], ["Ga", 0.6668, 0.6659, 0.5276], ["Ga", 0.8298, 0.0005, 0.5261], ["Ga", 0.6657, 0.1668, 0.5272], ["Ga", 0.8329, 0.4991, 0.5283], ["Ga", 0.9995, 0.8283, 0.5259], ["Ga", 0.0001, 0.334, 0.5272], ["N", 0.0, 0.5, 0.5137], ["N", 0.1667, 0.8333, 0.5137], ["N", 0.0, 0.0, 0.5137], ["N", 0.1667, 0.3333, 0.5137], ["N", 0.3333, 0.6667, 0.5137], ["N", 0.3333, 0.1667, 0.5137], ["N", 0.5, 0.5, 0.5137], ["N", 0.6667, 0.8333, 0.5137], ["N", 0.5, 0.0, 0.5137], ["N", 0.6667, 0.3333, 0.5137], ["N", 0.8333, 0.6667, 0.5137], ["N", 0.8333, 0.1667, 0.5137], ["Ga", 0.0, 0.5, 0.4732], ["Ga", 0.1667, 0.8333, 0.4732], ["Ga", 0.0, 0.0, 0.4732], ["Ga", 0.1667, 0.3333, 0.4732], ["Ga", 0.3333, 0.6667, 0.4732], ["Ga", 0.3333, 0.1667, 0.4732], ["Ga", 0.5, 0.5, 0.4732], ["Ga", 0.6667, 0.8333, 0.4732], ["Ga", 0.5, 0.0, 0.4732], ["Ga", 0.6667, 0.3333, 0.4732], ["Ga", 0.8333, 0.6667, 0.4732], ["Ga", 0.8333, 0.1667, 0.4732], ["N", 0.1667, 0.6667, 0.4599], ["N", 0.3333, 1.0, 0.4599], ["N", 0.1667, 0.1667, 0.4599], ["N", 0.3333, 0.5, 0.4599], ["N", 0.5, 0.8333, 0.4599], ["N", 0.5, 0.3333, 0.4599], ["N", 0.6667, 0.6667, 0.4599], ["N", 0.8333, 1.0, 0.4599], ["N", 0.6667, 0.1667, 0.4599], ["N", 0.8333, 0.5, 0.4599], ["N", 0.0, 0.8333, 0.4599], ["N", 1.0, 0.3333, 0.4599], ["Ga", 0.1667, 0.6667, 0.4194], ["Ga", 0.3333, 1.0, 0.4194], ["Ga", 0.1667, 0.1667, 0.4194], ["Ga", 0.3333, 0.5, 0.4194], ["Ga", 0.5, 0.8333, 0.4194], ["Ga", 0.5, 0.3333, 0.4194], ["Ga", 0.6667, 0.6667, 0.4194], ["Ga", 0.8333, 1.0, 0.4194], ["Ga", 0.6667, 0.1667, 0.4194], ["Ga", 0.8333, 0.5, 0.4194], ["Ga", 0.0, 0.8333, 0.4194], ["Ga", 1.0, 0.3333, 0.4194], ["N", 0.0, 0.5, 0.4062], ["N", 0.1667, 0.8333, 0.4062], ["N", 0.0, 0.0, 0.4062], ["N", 0.1667, 0.3333, 0.4062], ["N", 0.3333, 0.6667, 0.4062], ["N", 0.3333, 0.1667, 0.4062], ["N", 0.5, 0.5, 0.4062], ["N", 0.6667, 0.8333, 0.4062], ["N", 0.5, 0.0, 0.4062], ["N", 0.6667, 0.3333, 0.4062], ["N", 0.8333, 0.6667, 0.4062], ["N", 0.8333, 0.1667, 0.4062], ["Ga", 0.0, 0.5, 0.3657], ["Ga", 0.1667, 0.8333, 0.3657], ["Ga", 0.0, 0.0, 0.3657], ["Ga", 0.1667, 0.3333, 0.3657], ["Ga", 0.3333, 0.6667, 0.3657], ["Ga", 0.3333, 0.1667, 0.3657], ["Ga", 0.5, 0.5, 0.3657], ["Ga", 0.6667, 0.8333, 0.3657], ["Ga", 0.5, 0.0, 0.3657], ["Ga", 0.6667, 0.3333, 0.3657], ["Ga", 0.8333, 0.6667, 0.3657], ["Ga", 0.8333, 0.1667, 0.3657], ["N", 0.1667, 0.6667, 0.3524], ["N", 0.3333, 1.0, 0.3524], ["N", 0.1667, 0.1667, 0.3524], ["N", 0.3333, 0.5, 0.3524], ["N", 0.5, 0.8333, 0.3524], ["N", 0.5, 0.3333, 0.3524], ["N", 0.6667, 0.6667, 0.3524], ["N", 0.8333, 1.0, 0.3524], ["N", 0.6667, 0.1667, 0.3524], ["N", 0.8333, 0.5, 0.3524], ["N", 0.0, 0.8333, 0.3524], ["N", 1.0, 0.3333, 0.3524], ["H", 0.3333, 1.0, 0.3313], ["H", 0.1667, 0.1667, 0.3313], ["H", 0.3333, 0.5, 0.3313], ["H", 0.5, 0.8333, 0.3313], ["H", 0.6667, 0.6667, 0.3313], ["H", 0.6667, 0.1667, 0.3313], ["H", 0.8333, 0.5, 0.3313], ["H", 0.0, 0.8333, 0.3313], ["H", 1.0, 0.3333, 0.3313], ["Ga", 0.9971, 0.5006, 0.0088], ["Ga", 0.159, 0.8267, 0.9977], ["Ga", 0.0036, 0.0046, 0.9986], ["Ga", 0.1724, 0.3439, 0.9969], ["Ga", 0.334, 0.6722, 0.9992], ["Ga", 0.3329, 0.1665, 0.0061], ["Ga", 0.5064, 0.4999, 0.9981], ["Ga", 0.6624, 0.831, 0.9967], ["Ga", 0.4981, 0.0027, 0.9983], ["Ga", 0.6765, 0.3404, 0.001], ["Ga", 0.8357, 0.676, 0.9997], ["Ga", 0.8314, 0.1587, 0.9998], ["N", 0.1664, 0.6669, 0.0145], ["N", 0.3279, 0.9961, 0.0128], ["N", 0.1702, 0.1767, 0.0129], ["N", 0.339, 0.5042, 0.0119], ["N", 0.5005, 0.8386, 0.0126], ["N", 0.504, 0.3326, 0.0131], ["N", 0.6652, 0.6679, 0.013], ["N", 0.8321, 0.9947, 0.0128], ["N", 0.6688, 0.1682, 0.0129], ["N", 0.8351, 0.509, 0.0154], ["N", 0.0034, 0.8397, 0.0134], ["N", 0.9991, 0.3314, 0.0126], ["Ga", 0.1693, 0.6692, 0.0546], ["Ga", 0.3327, 0.9975, 0.0537], ["Ga", 0.1652, 0.1677, 0.0537], ["Ga", 0.3345, 0.5007, 0.0525], ["Ga", 0.5012, 0.8343, 0.0527], ["Ga", 0.5016, 0.3352, 0.0541], ["Ga", 0.6663, 0.6677, 0.0529], ["Ga", 0.8322, 0.9974, 0.0529], ["Ga", 0.6666, 0.166, 0.0532], ["Ga", 0.8319, 0.5019, 0.0552], ["Ga", 0.0006, 0.8343, 0.0531], ["Ga", 0.9999, 0.3304, 0.054], ["N", 0.0, 0.5, 0.067], ["N", 0.1667, 0.8333, 0.067], ["N", 0.0, 0.0, 0.067], ["N", 0.1667, 0.3333, 0.067], ["N", 0.3333, 0.6667, 0.067], ["N", 0.3333, 0.1667, 0.067], ["N", 0.5, 0.5, 0.067], ["N", 0.6667, 0.8333, 0.067], ["N", 0.5, 0.0, 0.067], ["N", 0.6667, 0.3333, 0.067], ["N", 0.8333, 0.6667, 0.067], ["N", 0.8333, 0.1667, 0.067], ["Ga", 0.0, 0.5, 0.1075], ["Ga", 0.1667, 0.8333, 0.1075], ["Ga", 0.0, 0.0, 0.1075], ["Ga", 0.1667, 0.3333, 0.1075], ["Ga", 0.3333, 0.6667, 0.1075], ["Ga", 0.3333, 0.1667, 0.1075], ["Ga", 0.5, 0.5, 0.1075], ["Ga", 0.6667, 0.8333, 0.1075], ["Ga", 0.5, 0.0, 0.1075], ["Ga", 0.6667, 0.3333, 0.1075], ["Ga", 0.8333, 0.6667, 0.1075], ["Ga", 0.8333, 0.1667, 0.1075], ["N", 0.1667, 0.6667, 0.1207], ["N", 0.3333, 1.0, 0.1207], ["N", 0.1667, 0.1667, 0.1207], ["N", 0.3333, 0.5, 0.1207], ["N", 0.5, 0.8333, 0.1207], ["N", 0.5, 0.3333, 0.1207], ["N", 0.6667, 0.6667, 0.1207], ["N", 0.8333, 1.0, 0.1207], ["N", 0.6667, 0.1667, 0.1207], ["N", 0.8333, 0.5, 0.1207], ["N", 0.0, 0.8333, 0.1207], ["N", 1.0, 0.3333, 0.1207], ["Ga", 0.1667, 0.6667, 0.1613], ["Ga", 0.3333, 1.0, 0.1613], ["Ga", 0.1667, 0.1667, 0.1613], ["Ga", 0.3333, 0.5, 0.1613], ["Ga", 0.5, 0.8333, 0.1613], ["Ga", 0.5, 0.3333, 0.1613], ["Ga", 0.6667, 0.6667, 0.1613], ["Ga", 0.8333, 1.0, 0.1613], ["Ga", 0.6667, 0.1667, 0.1613], ["Ga", 0.8333, 0.5, 0.1613], ["Ga", 0.0, 0.8333, 0.1613], ["Ga", 1.0, 0.3333, 0.1613], ["N", 0.0, 0.5, 0.1745], ["N", 0.1667, 0.8333, 0.1745], ["N", 0.0, 0.0, 0.1745], ["N", 0.1667, 0.3333, 0.1745], ["N", 0.3333, 0.6667, 0.1745], ["N", 0.3333, 0.1667, 0.1745], ["N", 0.5, 0.5, 0.1745], ["N", 0.6667, 0.8333, 0.1745], ["N", 0.5, 0.0, 0.1745], ["N", 0.6667, 0.3333, 0.1745], ["N", 0.8333, 0.6667, 0.1745], ["N", 0.8333, 0.1667, 0.1745], ["Ga", 0.0, 0.5, 0.215], ["Ga", 0.1667, 0.8333, 0.215], ["Ga", 0.0, 0.0, 0.215], ["Ga", 0.1667, 0.3333, 0.215], ["Ga", 0.3333, 0.6667, 0.215], ["Ga", 0.3333, 0.1667, 0.215], ["Ga", 0.5, 0.5, 0.215], ["Ga", 0.6667, 0.8333, 0.215], ["Ga", 0.5, 0.0, 0.215], ["Ga", 0.6667, 0.3333, 0.215], ["Ga", 0.8333, 0.6667, 0.215], ["Ga", 0.8333, 0.1667, 0.215], ["N", 0.1667, 0.6667, 0.2283], ["N", 0.3333, 1.0, 0.2283], ["N", 0.1667, 0.1667, 0.2283], ["N", 0.3333, 0.5, 0.2283], ["N", 0.5, 0.8333, 0.2283], ["N", 0.5, 0.3333, 0.2283], ["N", 0.6667, 0.6667, 0.2283], ["N", 0.8333, 1.0, 0.2283], ["N", 0.6667, 0.1667, 0.2283], ["N", 0.8333, 0.5, 0.2283], ["N", 0.0, 0.8333, 0.2283], ["N", 1.0, 0.3333, 0.2283], ["H", 0.3333, 1.0, 0.2494], ["H", 0.1667, 0.1667, 0.2494], ["H", 0.3333, 0.5, 0.2494], ["H", 0.5, 0.8333, 0.2494], ["H", 0.6667, 0.6667, 0.2494], ["H", 0.6667, 0.1667, 0.2494], ["H", 0.8333, 0.5, 0.2494], ["H", 0.0, 0.8333, 0.2494], ["H", 1.0, 0.3333, 0.2494], ["O", 0.65, 0.4621, 0.7336], ["Ca", 0.9959, 0.3058, 0.6509], ["Ca", 0.4296, 0.4702, 0.709], ["O", 0.6546, 0.3121, 0.6199], ["O", 0.2937, 0.8152, 0.7329], ["O", 0.4754, 0.6411, 0.6711], ["O", 0.5035, 0.1568, 0.6746], ["O", 0.5331, 0.1671, 0.8526], ["O", 0.3362, 0.9263, 0.7937], ["O", 0.8929, 0.4074, 0.736], ["O", 0.3254, 0.8198, 0.6716], ["Ca", 0.2886, 0.334, 0.8364], ["O", 0.627, 0.3127, 0.91], ["Y", 0.7925, 0.9697, 0.6992], ["O", 0.9657, 0.703, 0.738], ["O", 0.5658, 0.7013, 0.9021], ["O", 0.5198, 0.4802, 0.9606], ["O", 0.9632, 0.1005, 0.6696], ["O", 0.9217, 0.067, 0.7374], ["Y", 0.7086, 0.5162, 0.9366], ["Ca", 0.9238, 0.04, 0.6262], ["O", 0.8187, 0.798, 0.6838], ["O", 0.4008, 0.2655, 0.8047], ["O", 0.1276, 0.2899, 0.6182], ["Ca", 0.4364, 0.6026, 0.9414], ["Y", 0.5751, 0.7111, 0.814], ["O", 0.6246, 0.9626, 0.6758], ["Y", 0.4232, 0.1524, 0.8918], ["O", 0.0082, 0.2621, 0.7918], ["Ca", 0.7943, 0.8539, 0.7613], ["O", 0.7383, 0.379, 0.9652], ["O", 0.2312, 0.966, 0.906], ["O", 0.5551, 0.1137, 0.7373], ["Ca", 0.478, 0.3175, 0.6489], ["O", 0.8261, 0.1836, 0.8431], ["O", 0.1505, 0.8328, 0.6196], ["Ca", 0.8257, 0.2064, 0.7604], ["Y", 0.6836, 0.1914, 0.9416], ["O", 0.4917, 0.0337, 0.9614], ["O", 0.0054, 0.4915, 0.6208], ["O", 0.2449, 0.0571, 0.7398], ["Y", 0.4347, 0.7559, 0.7023], ["O", 0.7001, 0.9493, 0.7933], ["O", 0.1905, 0.9918, 0.6797], ["Ca", 0.3708, 0.6416, 0.8731], ["O", 0.2995, 0.3337, 0.7456], ["O", 0.1601, 0.5307, 0.8418], ["O", 0.0118, 0.9204, 0.7848], ["O", 0.4634, 0.803, 0.8394], ["Y", 0.9026, 0.0609, 0.8214], ["O", 0.1601, 0.3687, 0.9593], ["Ca", 0.5057, 0.8164, 0.6399], ["Y", 0.7686, 0.2701, 0.8799], ["Y", 0.6575, 0.1366, 0.648], ["Y", 0.2572, 0.7242, 0.8168], ["O", 0.8486, 0.6776, 0.6214], ["O", 0.8427, 0.4611, 0.8525], ["Y", 0.9505, 0.4011, 0.8202], ["Ca", 0.6135, 0.375, 0.8258], ["O", 0.1037, 0.1017, 0.833], ["O", 0.6287, 0.8096, 0.9595], ["Ca", 0.4921, 0.8997, 0.7628], ["Y", 0.9394, 0.7646, 0.8171], ["Ca", 0.4493, 0.2548, 0.7594], ["Y", 0.1556, 0.8583, 0.7613], ["Y", 0.8239, 0.518, 0.7661], ["O", 0.2993, 0.2211, 0.8737], ["O", 0.3194, 0.1695, 0.618], ["O", 0.5079, 0.4997, 0.619], ["O", 0.8282, 0.1649, 0.6187], ["O", 0.8382, 0.6864, 0.9628], ["O", 0.8215, 0.3173, 0.67], ["O", 0.3861, 0.6677, 0.7877], ["O", 0.4927, 0.99, 0.6185], ["O", 0.9148, 0.3207, 0.9157], ["Ca", 0.2898, 0.0566, 0.8252], ["O", 0.8047, 0.8324, 0.8393], ["Ca", 0.1523, 0.1518, 0.6992], ["Y", 0.8232, 0.4828, 0.6431], ["O", 0.825, 0.1325, 0.9618], ["Ca", 0.0459, 0.6459, 0.8775], ["Ca", 0.116, 0.1462, 0.7661], ["O", 0.7559, 0.3359, 0.7938], ["Ca", 0.0904, 0.0103, 0.8765], ["O", 0.031, 0.6311, 0.7943], ["Ca", 0.6651, 0.6665, 0.647], ["Ca", 0.3211, 0.856, 0.9342], ["Ca", 0.0852, 0.5967, 0.7156], ["Ca", 0.099, 0.5325, 0.941], ["O", 0.9225, 0.9987, 0.9076], ["O", 0.7383, 0.6404, 0.7926], ["O", 0.6366, 0.0539, 0.9047], ["Ca", 0.7046, 0.6647, 0.8735], ["O", 0.3148, 0.6466, 0.6188], ["Y", 0.167, 0.6805, 0.6428], ["O", 0.8635, 0.6593, 0.9034], ["Y", 0.0052, 0.1855, 0.9361], ["Y", 0.7012, 0.9067, 0.9196], ["Y", 0.8086, 0.6242, 0.7046], ["Ca", 0.3264, 0.0119, 0.6425], ["Ca", 0.5913, 0.0311, 0.8288], ["O", 0.6731, 0.489, 0.6722], ["O", 0.1252, 0.8216, 0.8437], ["Ca", 0.2419, 0.484, 0.7608], ["O", 0.2237, 0.6515, 0.905], ["O", 0.2661, 0.5538, 0.7169], ["Ca", 0.6841, 0.2947, 0.7078], ["O", 0.3106, 0.6737, 0.9624], ["O", 0.7039, 0.8507, 0.6188], ["O", 0.0345, 0.0377, 0.9621], ["O", 0.6181, 0.8249, 0.7308], ["O", 0.5086, 0.544, 0.8443], ["Ca", 0.0069, 0.8529, 0.9357], ["Y", 0.3583, 0.0061, 0.7067], ["Ca", 0.0064, 0.8437, 0.6579], ["O", 0.1367, 0.7883, 0.9612], ["O", 0.3156, 0.3278, 0.6763], ["O", 0.9893, 0.6384, 0.6746], ["Ca", 0.3198, 0.4605, 0.641]]}, "definitions": "The barrier for holes is the channel's valence edge less the insulator's, and that for electrons is the insulator's conduction edge less the channel's. By our own rule, the glass's valence edge passes over one filled level for every 20 anions, which in oxides usually puts it 0.2 to 0.7 eV under the highest, and with nitrogen can put it further. Its conduction edge passes over up to as many empty levels that are spread over fewer than ten atoms.", "notes_on_the_results": {"caveats": ["Half or more of this design's stacks partly crystallised, so its mean barriers aren't those of a wholly amorphous insulator."]}, "run_times": ["r²SCAN and HSE06 on the channel's crystal (4 atoms): 11 s on 16 vCPUs (Intel Xeon).", "melt, quench and vibrations of the glass with PET-MAD, 6 runs (110 atoms): 2,236 to 2,325 s each on 4 vCPUs (AMD EPYC).", "r²SCAN relaxation of the glass in the DFT code, 6 runs (110 atoms): 191 to 569 s each on 16 vCPUs (Intel Xeon).", "levels of the glass in the DFT code, once with HSE06 and twice with dielectric-dependent PBE0, 6 runs (110 atoms): 421 to 804 s each on 16 vCPUs (Intel Xeon).", "melt and quench of the insulator on the channel with PET-MAD, 10 runs (287 atoms): 636 to 1,698 s each on 16 vCPUs (AMD EPYC, Intel Xeon).", "r²SCAN relaxation of the stack in the DFT code, 10 runs (377 atoms): 643 to 1,570 s each on 16 vCPUs (Intel Xeon)."]}